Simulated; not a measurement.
{"conductor": "Cu3Al (space group Pmmn)", "space_group": "Pmmn (59)", "shape": "a free-standing wire along [100]", "atoms_in_the_bare_cut's_repeat": "Al4Cu12", "nominal_diameter_nm_at_r²SCAN's_lattice": 0.76, "series": ["The wires of Cu3Al (space group Pmmn) along [100]", "Conductors' bare wires of about 0.8 nm in diameter"], "about": "The ballistic conductance counts the channels that are open along the current, with the atoms at rest. It's the most that this perfect periodic structure could pass, with ideal contacts, and isn't a resistivity: a real line conducts far less once it's longer than a mean free path, and roughness can scatter its surface's states most.", "method": "Plane-wave PAW DFT in VASP, in r²SCAN, PBEsol and RPBE, at 450 eV, with the datasets Al and Cu, about 11 Å of vacuum and no dipole correction. The structure is r²SCAN's, and in PBEsol and RPBE it's scaled evenly to that method's own bulk volume, without being relaxed again. The self-consistent run, which gives the work function, has a Gaussian smearing of 0.06 eV, and k-points that span 60 Å or more. In its fixed potential we took the bands and their slopes at 42 k-points in r²SCAN, on a mesh that is 3 times as fine near the Fermi level. Our own script then continued each level linearly across its cell of that mesh, found the chemical potential at 300 K, and averaged the number of open channels over the electrons' energies. The bulk's values are calculated likewise, along the same direction. The nominal diameter and cross-section are those of a cylinder that holds the conductor's atoms at the bulk's mean volume for an atom. The excess energy is at 0 K, over as much of the bulk crystal as its atoms make. 1 fΩ m² is 10⁻¹⁵ Ω m², and one quantum is 77.5 µS.", "structure_found_by": "Of the round cuts of about this diameter through the crystal, we took the one that breaks the fewest bonds for its girth and keeps near the formula, by a count of bonds and not by DFT. It keeps r²SCAN's bulk lattice along its axis, in the shortest repeat. PBEsol relaxed all its atoms, both as cut and from a shaken start with no symmetry. The shaken one ended no lower, to within 6 meV, so r²SCAN then relaxed the other. Longer repeats and other packings weren't searched, so it needn't be the lowest form, and a real wire might reconstruct or break up. r²SCAN's relaxation has 0.1 eV of smearing, and k-points that span 80 Å or more. With those it also tried a start with parallel moments and one with mixed signs. No moment of 0.1 μB stayed that lowers the cell by 3 meV, so the final runs start with no spin. r²SCAN was also searched again with its final run's settings, from parallel and mixed moments, and the lowest settled state is taken if it's over 3 meV lower, in that method alone and with no further relaxation.", "tests": "Our sums gave free electrons' exact conductance within 1% in one, two and three dimensions, but they can miscount at a node or a small gap, usually upwards, unless the mesh there is very fine. Several metals' bulk conductances are within about 1% of those that a second code, our DFT code, gave by another method, and CoSi's and CuAl2's within 3%. A finer mesh moved most tested bulks' by at most about 1%. In six wires, of Cu, Ru, Mo, NiAl, CoSi and NbAs, a cutoff of 600 eV, 5 Å more vacuum or denser k-points in the self-consistent run moved r²SCAN's conductance by at most 1.3%, its excess energy by 0.2% and its work function by 0.09 eV (2%). Two other settings matter more. ", "lab_check": "The conductance hasn't been checked against measurements. The work functions missed our check, on 24 clean faces of ten elements, in films of 1.5 nm or more, against Derry, Kern and Worth's recommended values (as arXiv:1902.07811 quotes them). On average r²SCAN's were 0.28 eV (5.9%) off, PBEsol's 0.20 eV (4.2%) and RPBE's 0.41 eV (8.7%), mostly too low, where our mark was 5%. Their changes between faces were 38 to 43% off, against a mark of 35%, though about 89% had the right sign.", "results": {"r²SCAN": {"ballistic_conductance_along": {"[100]": {"in_quanta_of_2e2_over_h": 5.07, "per_area_of_the_cross_section_per_fOhm_m2": 0.854, "the_bulk's_per_fOhm_m2": 1.05, "over_the_bulk's": 0.813, "quanta_with_the_chemical_potential_shifted_by_eV": {"-0.2": 7.91, "-0.1": 6.11, "+0.1": 5.95, "+0.2": 5.86}, "conductivity_over_the_bulk's_if_all_states_had_one_lifetime": 0.762}}, "density_of_states_at_the_chemical_potential_per_eV_and_atom_of_the_conductor": 0.211, "the_bulk's_density_of_states": 0.305, "work_function_eV": 4.62, "excess_energy_eV_per_atom": 0.707, "excess_energy_per_nominal_surface_J_m2": 1.8}, "PBEsol": {"lengths_scaled_by": 0.998, "ballistic_conductance_along": {"[100]": {"in_quanta_of_2e2_over_h": 5.19, "per_area_of_the_cross_section_per_fOhm_m2": 0.878, "the_bulk's_per_fOhm_m2": 1.06, "over_the_bulk's": 0.832, "quanta_with_the_chemical_potential_shifted_by_eV": {"-0.2": 8.22, "-0.1": 6.09, "+0.1": 6.42, "+0.2": 6.03}, "conductivity_over_the_bulk's_if_all_states_had_one_lifetime": 0.775}}, "density_of_states_at_the_chemical_potential_per_eV_and_atom_of_the_conductor": 0.237, "the_bulk's_density_of_states": 0.322, "work_function_eV": 4.62, "excess_energy_eV_per_atom": 0.726, "excess_energy_per_nominal_surface_J_m2": 1.86}, "RPBE": {"lengths_scaled_by": 1.0232, "ballistic_conductance_along": {"[100]": {"in_quanta_of_2e2_over_h": 5.22, "per_area_of_the_cross_section_per_fOhm_m2": 0.841, "the_bulk's_per_fOhm_m2": 1.01, "over_the_bulk's": 0.83, "quanta_with_the_chemical_potential_shifted_by_eV": {"-0.2": 8.29, "-0.1": 6.55, "+0.1": 6.31, "+0.2": 6.05}, "conductivity_over_the_bulk's_if_all_states_had_one_lifetime": 0.746}}, "density_of_states_at_the_chemical_potential_per_eV_and_atom_of_the_conductor": 0.266, "the_bulk's_density_of_states": 0.336, "work_function_eV": 4.38, "excess_energy_eV_per_atom": 0.546, "excess_energy_per_nominal_surface_J_m2": 1.33}}, "agreement_on_the_conductance_per_area": {"[100]": {"range_across_methods_as_percent_of_their_mean": 4, "it_is": "below the bulk's in every method"}}, "inside_the_wire": {"about": "In r²SCAN. The shares of the conductance along [100] weigh each state by its projections on the atoms' spheres, which favour d orbitals.", "a_bond_joins_atoms_of_the_ideal_cut_within_A": 3.08, "percent_of_the_bulk's_bonds_lost": 31, "mean_change_in_a_bond's_length_percent": -0.5, "widest_distance_across_between_nuclei_A": 6.6, "percent_of_atoms_that_lost_a_bond": 88, "percent_of_the_conductance_on_those": 89}, "structure_in_r²SCAN": {"repeat_A": [[4.1885, 0.0, 0.0]], "currents'_directions": {"[100]": [1.0, 0.0, 0.0]}, "atoms_A": [["Al", 0.0, 5.224, 8.011], ["Cu", 2.094, 3.913, 8.01], ["Cu", 2.094, 6.095, 9.385], ["Cu", 2.094, 6.096, 6.638], ["Cu", 0.0, 3.022, 6.163], ["Cu", 0.0, 3.022, 9.856], ["Al", 2.094, 3.986, 10.668], ["Al", 2.094, 3.987, 5.353], ["Cu", 0.0, 5.338, 10.533], ["Cu", 0.0, 5.338, 5.488], ["Cu", 2.094, 1.836, 6.747], ["Cu", 2.094, 1.836, 9.273], ["Cu", 0.0, 7.416, 6.799], ["Cu", 0.0, 7.416, 9.224], ["Cu", 2.094, 8.041, 8.013], ["Al", 0.0, 1.435, 8.01]]}, "run_times": ["r²SCAN relaxation of a bulk crystal, in VASP, 2 runs (8 atoms): 101 to 342 s each on 16 vCPUs (AMD EPYC, Intel Xeon).", "r²SCAN bands of a bulk crystal, in VASP (8 atoms): 1,508 s on 32 vCPUs (AMD EPYC).", "PBEsol relaxation of a bulk crystal, in VASP, 2 runs (8 atoms): 50 to 283 s each on 16 vCPUs (AMD EPYC).", "PBEsol bands of a bulk crystal, in VASP (8 atoms): 558 s on 32 vCPUs (AMD EPYC).", "RPBE relaxation of a bulk crystal, in VASP, 2 runs (8 atoms): 68 to 241 s each on 16 vCPUs (AMD EPYC).", "RPBE bands of a bulk crystal, in VASP (8 atoms): 674 s on 32 vCPUs (AMD EPYC).", "PBEsol relaxation of a wire, in VASP, 2 runs (16 atoms): 403 to 408 s each on 32 vCPUs (AMD EPYC).", "r²SCAN relaxation of a wire, in VASP (16 atoms): 397 s on 32 vCPUs (AMD EPYC).", "r²SCAN single point of a wire, in VASP, 4 runs (16 atoms): 374 to 835 s each on 32 vCPUs (AMD EPYC, Intel Xeon).", "r²SCAN bands of a wire, in VASP (16 atoms): 624 s on 32 vCPUs (AMD EPYC).", "r²SCAN single point of a bulk crystal, in VASP (8 atoms): 1,071 s on 16 vCPUs (AMD EPYC).", "PBEsol bands of a wire, in VASP (16 atoms): 400 s on 32 vCPUs (AMD EPYC).", "PBEsol single point of a bulk crystal, in VASP (8 atoms): 199 s on 16 vCPUs (AMD EPYC).", "RPBE bands of a wire, in VASP (16 atoms): 329 s on 32 vCPUs (Intel Xeon).", "RPBE single point of a bulk crystal, in VASP (8 atoms): 232 s on 16 vCPUs (AMD EPYC)."]}